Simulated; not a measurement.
{"formula": "AgSbO3", "space_group": "Fd-3m", "property": "the gap in a hybrid whose share of exact exchange follows the crystal's screening", "method": {"name": "a dielectric-dependent hybrid, starting from the crystal as relaxed in r²SCAN", "program": "dft", "run_in": "DD-r²SCANH with spin–orbit coupling", "in_general": "DD-r²SCANH is r²SCAN with a share 1/ε∞ of exact exchange at every range. Elements beyond Ni bring spin–orbit coupling, except beside some lanthanides. Zero-point motion, narrowing wide gaps by up to 1 eV, is omitted. Allowing for both, over 39 solids (Riemelmoser et al., 2026, Nat. Commun. 17, 8323) its mean error was 0.1 eV for gaps under 4.5 eV and 0.4 above. HSE06 rivals it only below 2 eV. The DFT code gives the permittivity and the levels, and our own scripts find the band edges among them.", "caveats": ["This hybrid has no fitted number, but its authors chose r²SCAN as its base by agreement with measured band gaps, and this crystal may have been among those compared."]}, "notes": ["The DFT code calculated the crystal as relaxed in r²SCAN, with no atom moved, in the dielectric-dependent hybrid DD-r²SCANH, which here is r²SCAN with 23.6% exact exchange at every range.", "That share is the inverse of the electronic permittivity, which by perturbation theory in r²SCAN is 4.25."], "values": {"band_gap_by_DD-r²SCANH_in_eV": 2.98, "excess_of_the_least_direct_gap_over_the_band_gap_by_DD-r²SCANH_in_eV": 0, "electronic_permittivity_by_r²SCAN": 4.25}, "structure": {"origin_choice": 2, "cell": {"a": 10.285}, "sites": [["Ag", "16c", 0, 0, 0], ["Sb", "16d", 0.5, 0.5, 0.5], ["O", "48f", 0.4257, 0.125, 0.125]], "relaxed_in": "r²SCAN", "starting_structure": "a measured one from the Crystallography Open Database"}, "notes_on_the_results": {"notes": ["Band gap in DD-r²SCANH, with spin–orbit coupling: 2.98 eV, direct, at Γ. Without the coupling the band gap is 3.08 eV, and indirect."]}, "run_times": {"this_calculation": ["r²SCAN DFPT permittivity and Born charges with their ground state (20 atoms, 5×5×5 k-mesh, further k-points of its own for the field's response): 56 s on 16 vCPUs (AMD EPYC).", "r²SCAN-based global hybrid single point (20 atoms, 4×4×4 k-mesh): 56 s on 16 vCPUs (Intel Xeon).", "r²SCAN-based global hybrid single point with band energies (20 atoms, 4×4×4 k-mesh, bands at 1 k-point): 37 s on 16 vCPUs (AMD EPYC).", "r²SCAN-based global hybrid+SOC single point (20 atoms, 4×4×4 k-mesh): 3.3 min on 32 vCPUs (AMD EPYC).", "Together these used 2.4 vCPU-hours."]}}